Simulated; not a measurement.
{"formula": "K3Y(PO4)2", "space_group": "P-3m1", "property": "spin–orbit splittings at the band edges", "method": {"name": "r²SCAN with spin–orbit coupling", "program": "dft", "known_error": "In our tests on 11 semiconductors with no atom heavier than tellurium, r²SCAN's split-off energies were typically 5% under the measured ones (in Carrier and Wei, arXiv:cond-mat/0403409), while its gaps are usually too narrow, and its spin splittings have had only one test against measurement (Sakano et al., arXiv:1205.3005)."}, "notes": ["The bands, and so the gap, were made self-consistent with spin–orbit coupling, with no atom moved.", "The crystal has an inversion, which with time reversal keeps every level twofold, so no band's spins are split.", "The remaining notes are on the crystal's structure and ground state.", "The gap in r²SCAN is typically 20 to 30% too narrow, by our tests."], "structure": {"cell": {"a": 5.657, "c": 7.562}, "sites": [["K", "1a", 0, 0, 0], ["K", "2d", "1/3", "2/3", 0.2819], ["Y", "1b", 0, 0, 0.5], ["P", "2d", "1/3", "2/3", 0.7476], ["O", "2d", "1/3", "2/3", 0.9461], ["O", "6i", 0.1853, 0.8147, 0.6724]], "relaxed_in": "r²SCAN", "starting_structure": "a calculated one, made by putting other elements into a structure from the Materials Project or the Crystallography Open Database and relaxing it with the learned potential PET-OMat"}, "values": {"r²SCAN_gap_without_the_coupling_eV": 5.73, "r²SCAN_gap_with_the_coupling_eV": 5.72, "valence_top_at": "A", "conduction_bottom_at": "Γ", "valence_spin_splitting_meV": 0, "valence_spin_splitting_coefficient_α_eV_Å": 0, "conduction_spin_splitting_meV": 0, "conduction_spin_splitting_coefficient_α_eV_Å": 0}, "ground_state": {"method": "r²SCAN", "program": "dft", "energy_above_hull_meV_per_atom": 21, "magnetic_order": "none"}, "notes_on_the_results": {"notes": ["Without the coupling, neither edge is a threefold level that lies clear of the other bands, so no split-off energy is given.", "The remaining notes are on the crystal's structure and ground state.", "The crystal lies 21 meV per atom above another structure of this formula, one built by analogy with a form of K₃HoP₂O₈, in space group P2_1/m."]}, "run_times": {"this_property": ["r²SCAN+SOC single point with band energies (14 atoms, 48 k-points, with a search for the band edges over many further k-points): 9 s on 16 vCPUs (AMD EPYC)."]}}